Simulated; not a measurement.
{"material": "amorphous SiO₂/largely crystalline HfO₂ with an oxide layer of 75% Rb and 25% Y", "family": "dipole layers between amorphous silica and largely crystalline hafnia", "design": {"dopant": "Rb", "codopant": "Y", "share": 25}, "added_cations_1e14_per_cm2": {"Rb": 5.44, "Y": 1.81}, "method": "Learned potentials made this structure. NEP89 quenched the two films, and PET-MAD relaxed them, and then, with every mass set to 25 u, melted the middle of the stack at 5000 K, held it at 3200 K for 4.5 ps, cooled it to 1400 K in 9 ps and then to 100 K, and relaxed it. r²SCAN at 500 eV (PAW, Γ point, dipole correction) then relaxed it for up to 12 steps, towards 0.12 eV/Å. Atoms tagged 0 stayed where the potentials put them, and those tagged 2 moved as one body. The undoped stacks' and crystalline oxides' values were calculated beforehand in the DFT code, with the same PAW files. A threshold shift is the vacuum step of a blank, which is the same stack with a layer of HfO₂, less this stack's.", "check_against_measurements": "This method missed its check: for six elements, differences between mean shifts were 0.32 V off, where 0.25 was allowed and predicting no change gives 0.44. That supports a large change's direction, and not its size. The other quantities are unchecked. No measured shift was compared for Rb. Measured with Y alone, in other stacks: −0.14 V for 0.1 nm of its oxide, and −0.22 V for 0.7 nm (Zheng et al., IEEE Transactions on Electron Devices, 2022).", "limits": "There is no silicon channel, gate metal or fixed charge, and the layer was put at the interface by hand. The potentials have no explicit long-range electrostatics. PET-MAD's energies favour large dipoles more than r²SCAN's do, so it probably exaggerates differences between layers. The slab's free faces can set its gap. The melt's height is fixed by an assumed volume for each oxide, which the added thickness mostly repeats.", "note": "This is one small glass. Its step scatters from glass to glass by 0.6 to 1.2 V, depending on the layer, so only the mean of many is a prediction. A state's shares are as the DFT code divides it among the atoms, and another division would give other shares.", "zero_of_the_shifts": "The blank only adds HfO₂ to HfO₂, which should shift nothing, yet its vacuum step lies 0.26 ± 0.05 V from that of the stack with no layer, for an unknown cause. So the zero of these shifts is unsure by about that much, and those from the blank were mostly more negative than the measured ones.", "threshold_shift_of_all_cells_V": {"mean": -1.668, "standard_error": 0.107, "cells": 122, "mean_from_the_stack_with_no_layer": -1.406}, "r2SCAN": {"vacuum_step_hafnia_less_silica_eV": 0.984, "slab_gap_eV": 2.542, "highest_filled_state_shares": {"O": 0.92, "Si": 0.0, "Hf": 0.06, "Rb": 0.03, "Y": 0.0}, "lowest_empty_state_shares": {"O": 0.64, "Si": 0.31, "Hf": 0.0, "Rb": 0.04, "Y": 0.0}, "threshold_shift_V": -2.806, "largest_force_left_eV_per_angstrom": 0.103, "dopants": {"Rb": {"effective_coordination_number": 5.61, "oxygen_bond_angstrom": 2.864, "share_of_its_oxygens_on_Si": 0.7, "share_of_its_oxygens_on_Hf": 0.33}, "Y": {"effective_coordination_number": 6.03, "oxygen_bond_angstrom": 2.308, "share_of_its_oxygens_on_Si": 0.46, "share_of_its_oxygens_on_Hf": 0.62}}, "Si_O_Si_bridges": 43, "oxygens_on_one_Si": 10, "O_O_bonds": 0}, "structure_from_the_learned_potentials": {"cell_angstrom": [10.5, 10.5, 29.0], "elements": "O O Si O O O O O O Si Si Si Si O O Si O Si O O O Si Si O O Si O O Si O O O O Si O Si Si O O Si O O O O O O O O Si O O O Si O O O O Si Si Si Si O Si Si O O O O O Si O O Hf O O Hf O Hf Hf O O O Hf Hf O O Hf O Hf O Hf O O O Hf O Hf O O O O O Hf O O O O O O O O O O O O O O O O Hf O O Hf Hf O O O Hf O O Hf Hf O O O Hf O O Hf Hf O Hf Hf Hf Rb Y Rb Y Rb O O O O Rb Rb Rb O O", "tags": "11001001010010001110111011101010100111100110100101100101011000010011101021212121212121112222221211111221222211121111211111121122221122221221212211111111111111", "positions_angstrom": [[1.964, 3.605, 11.996], [4.339, 8.459, 9.706], [0.344, 5.976, 6.043], [9.718, 9.804, 5.232], [4.41, 4.913, 9.904], [4.152, 6.838, 7.73], [7.251, 0.693, 5.116], [9.774, 4.501, 11.07], [0.529, 8.757, 7.35], [6.826, 10.26, 11.253], [0.458, 9.596, 8.722], [3.5, 6.407, 6.303], [5.29, 5.264, 11.266], [6.832, 5.11, 6.593], [0.654, 3.058, 7.775], [5.507, 4.121, 6.461], [6.844, 10.34, 9.611], [9.337, 8.483, 11.012], [8.087, 5.46, 9.042], [6.113, 8.684, 7.736], [2.799, 2.624, 8.78], [4.197, 3.357, 9.281], [8.423, 5.401, 10.634], [4.323, 5.068, 5.846], [0.267, 8.498, 11.802], [1.66, 9.36, 11.393], [6.634, 8.428, 16.456], [5.189, 3.599, 7.969], [1.234, 2.076, 8.874], [5.562, 2.706, 5.589], [6.932, 5.018, 11.264], [8.28, 10.356, 7.319], [6.706, 1.106, 12.037], [6.818, 10.139, 8.002], [4.544, 0.043, 5.2], [3.63, 3.069, 12.166], [5.31, 9.327, 16.617], [5.542, 9.345, 11.814], [9.613, 9.067, 9.508], [5.759, 1.071, 5.753], [3.595, 9.379, 7.35], [4.024, 2.161, 13.399], [4.296, 2.563, 10.718], [9.48, 6.137, 6.973], [7.633, 3.288, 14.111], [8.721, 3.647, 7.323], [3.735, 7.748, 5.341], [1.661, 9.163, 9.725], [0.486, 8.895, 5.716], [0.518, 2.354, 10.282], [8.823, 6.922, 11.059], [1.92, 6.02, 6.521], [4.563, 8.34, 8.154], [10.094, 2.63, 12.86], [1.916, 9.595, 5.271], [5.098, 6.833, 11.616], [0.292, 7.362, 5.147], [4.459, 8.29, 11.292], [8.979, 2.321, 14.047], [8.717, 0.44, 5.848], [3.476, 9.358, 5.722], [0.119, 4.393, 5.564], [10.071, 3.192, 6.558], [0.354, 3.263, 11.601], [9.642, 1.796, 5.846], [0.574, 0.648, 8.346], [2.943, 8.367, 11.862], [1.751, 0.299, 11.937], [9.672, 2.854, 15.454], [8.234, 5.179, 7.46], [8.141, 9.334, 11.675], [5.866, 0.78, 7.349], [6.642, 5.93, 22.358], [8.691, 8.071, 18.149], [4.893, 7.043, 22.067], [3.103, 6.934, 18.528], [6.64, 4.556, 23.83], [4.888, 4.248, 19.72], [1.394, 3.266, 23.458], [3.255, 8.379, 19.918], [3.143, 4.557, 23.828], [3.032, 2.032, 16.42], [8.393, 8.516, 23.453], [2.893, 1.817, 18.27], [1.395, 9.771, 21.871], [10.181, 8.41, 20.116], [8.368, 4.318, 19.766], [8.426, 0.834, 14.167], [3.141, 5.93, 22.355], [3.142, 9.806, 23.83], [10.143, 0.683, 22.354], [10.142, 4.559, 23.83], [3.143, 2.116, 23.884], [6.643, 7.366, 23.882], [1.427, 9.553, 19.721], [1.394, 4.52, 21.874], [7.939, 3.719, 16.208], [10.169, 5.685, 20.269], [8.781, 5.445, 18.092], [4.849, 2.646, 18.377], [6.948, 5.383, 16.107], [8.391, 4.521, 21.875], [8.393, 3.266, 23.457], [8.438, 0.369, 18.295], [10.143, 2.118, 23.882], [3.142, 7.365, 23.88], [4.893, 1.794, 22.067], [10.143, 7.369, 23.881], [6.574, 0.417, 20.197], [1.148, 2.947, 18.191], [1.357, 8.133, 18.189], [8.391, 9.77, 21.87], [1.445, 5.65, 18.18], [10.164, 0.41, 20.265], [6.625, 2.236, 16.366], [3.192, 0.404, 20.047], [8.392, 7.045, 22.066], [3.089, 5.725, 20.234], [6.708, 5.617, 20.128], [6.646, 1.672, 18.408], [6.525, 8.385, 19.606], [4.201, 8.283, 17.312], [10.097, 1.677, 18.713], [6.642, 0.68, 22.357], [1.21, 0.403, 18.216], [3.047, 3.236, 19.89], [10.142, 9.809, 23.823], [1.394, 8.516, 23.454], [4.892, 9.768, 21.873], [1.394, 1.797, 22.067], [8.342, 9.409, 19.705], [1.362, 4.299, 19.758], [4.894, 4.518, 21.872], [6.643, 2.116, 23.883], [6.643, 9.807, 23.829], [4.893, 8.514, 23.456], [6.699, 3.124, 19.884], [8.392, 1.797, 22.066], [3.142, 0.68, 22.358], [10.24, 6.941, 18.692], [1.392, 7.046, 22.065], [4.935, 9.582, 19.772], [10.142, 5.931, 22.358], [4.894, 3.265, 23.456], [9.24, 9.581, 15.947], [6.137, 1.332, 14.139], [1.4, 4.058, 15.648], [6.819, 6.747, 17.899], [1.733, 6.21, 9.76], [10.076, 3.139, 20.117], [4.702, 5.618, 18.194], [5.097, 10.131, 15.233], [5.361, 10.461, 17.895], [6.862, 7.28, 13.932], [4.574, 4.119, 15.707], [2.418, 0.18, 14.604], [4.492, 4.486, 12.444], [8.439, 2.89, 18.1]]}, "structure_after_r2SCAN": {"cell_angstrom": [10.5, 10.5, 29.0], "elements": "O O Si O O O O O O Si Si Si Si O O Si O Si O O O Si Si O O Si O O Si O O O O Si O Si Si O O Si O O O O O O O O Si O O O Si O O O O Si Si Si Si O Si Si O O O O O Si O O Hf O O Hf O Hf Hf O O O Hf Hf O O Hf O Hf O Hf O O O Hf O Hf O O O O O Hf O O O O O O O O O O O O O O O O Hf O O Hf Hf O O O Hf O O Hf Hf O O O Hf O O Hf Hf O Hf Hf Hf Rb Y Rb Y Rb O O O O Rb Rb Rb O O", "tags": "11001001010010001110111011101010100111100110100101100101011000010011101021212121212121112222221211111221222211121111211111121122221122221221212211111111111111", "positions_angstrom": [[2.041, 3.719, 11.841], [4.319, 8.498, 9.693], [0.344, 5.976, 6.043], [9.718, 9.804, 5.232], [4.43, 4.966, 9.867], [4.152, 6.838, 7.73], [7.251, 0.693, 5.116], [9.82, 4.57, 11.025], [0.529, 8.757, 7.35], [6.832, 10.335, 11.239], [0.458, 9.596, 8.722], [3.5, 6.407, 6.303], [5.324, 5.338, 11.223], [6.832, 5.11, 6.593], [0.654, 3.058, 7.775], [5.507, 4.121, 6.461], [6.858, 10.355, 9.594], [9.341, 8.538, 11.014], [8.11, 5.492, 9.03], [6.113, 8.684, 7.736], [2.801, 2.656, 8.785], [4.201, 3.4, 9.275], [8.453, 5.451, 10.625], [4.323, 5.068, 5.846], [0.267, 8.574, 11.81], [1.674, 9.41, 11.387], [6.735, 8.811, 16.279], [5.189, 3.599, 7.969], [1.24, 2.082, 8.876], [5.562, 2.706, 5.589], [6.954, 5.078, 11.22], [8.28, 10.356, 7.319], [6.716, 1.218, 11.944], [6.818, 10.139, 8.002], [4.544, 0.043, 5.2], [3.668, 3.154, 12.108], [5.39, 9.675, 16.416], [5.546, 9.422, 11.777], [9.611, 9.09, 9.499], [5.759, 1.071, 5.753], [3.595, 9.379, 7.35], [4.045, 2.26, 13.334], [4.359, 2.613, 10.687], [9.48, 6.137, 6.973], [7.905, 3.676, 13.96], [8.721, 3.647, 7.323], [3.735, 7.748, 5.341], [1.658, 9.164, 9.722], [0.486, 8.895, 5.716], [0.505, 2.382, 10.264], [8.847, 6.975, 11.042], [1.92, 6.02, 6.521], [4.563, 8.34, 8.154], [10.281, 2.763, 12.88], [1.916, 9.595, 5.271], [5.121, 6.904, 11.572], [0.292, 7.362, 5.147], [4.469, 8.358, 11.28], [9.111, 2.56, 14.038], [8.717, 0.44, 5.848], [3.476, 9.358, 5.722], [0.119, 4.393, 5.564], [10.071, 3.192, 6.558], [0.421, 3.342, 11.551], [9.642, 1.796, 5.846], [0.574, 0.648, 8.346], [2.952, 8.412, 11.854], [1.787, 0.364, 11.879], [9.792, 3.009, 15.468], [8.234, 5.179, 7.46], [8.149, 9.404, 11.666], [5.866, 0.78, 7.349], [6.753, 6.353, 22.116], [8.782, 8.444, 17.944], [5.005, 7.466, 21.825], [3.199, 7.323, 18.271], [6.752, 4.98, 23.588], [4.987, 4.656, 19.499], [1.506, 3.689, 23.216], [3.371, 8.791, 19.631], [3.255, 4.98, 23.587], [3.14, 2.438, 16.215], [8.505, 8.939, 23.212], [2.992, 2.224, 18.07], [1.507, 10.194, 21.629], [10.296, 8.813, 19.878], [8.47, 4.714, 19.545], [8.443, 1.118, 14.078], [3.253, 6.353, 22.114], [3.254, 10.23, 23.588], [10.254, 1.106, 22.112], [10.254, 4.982, 23.589], [3.255, 2.539, 23.643], [6.755, 7.789, 23.641], [1.528, 9.963, 19.476], [1.506, 4.944, 21.632], [8.062, 4.126, 16.059], [10.27, 6.088, 20.022], [8.91, 5.797, 17.813], [4.951, 3.046, 18.174], [7.04, 5.76, 15.884], [8.503, 4.944, 21.633], [8.505, 3.689, 23.216], [8.539, 0.749, 18.048], [10.255, 2.541, 23.64], [3.254, 7.788, 23.639], [5.005, 2.218, 21.826], [10.255, 7.792, 23.64], [6.685, 0.826, 19.956], [1.254, 3.354, 17.967], [1.444, 8.543, 17.937], [8.503, 10.194, 21.628], [1.552, 6.046, 17.924], [10.278, 0.818, 20.006], [6.708, 2.665, 16.155], [3.295, 0.818, 19.809], [8.504, 7.468, 21.824], [3.19, 6.144, 19.986], [6.834, 6.031, 19.866], [6.732, 2.073, 18.216], [6.615, 8.797, 19.369], [4.234, 8.629, 16.969], [10.196, 2.082, 18.454], [6.754, 1.103, 22.116], [1.319, 0.8, 17.958], [3.148, 3.65, 19.666], [10.254, 10.232, 23.582], [1.506, 8.939, 23.212], [5.004, 10.191, 21.631], [1.506, 2.22, 21.825], [8.446, 9.814, 19.475], [1.459, 4.705, 19.526], [5.005, 4.942, 21.63], [6.755, 2.539, 23.642], [6.755, 10.23, 23.587], [5.005, 8.937, 23.214], [6.792, 3.528, 19.692], [8.504, 2.22, 21.824], [3.254, 1.103, 22.116], [10.348, 7.345, 18.46], [1.504, 7.469, 21.824], [5.036, 9.989, 19.572], [10.254, 6.354, 22.116], [5.005, 3.688, 23.214], [9.433, 9.9, 15.784], [6.205, 1.632, 14.067], [1.459, 4.425, 15.48], [6.927, 7.129, 17.71], [1.781, 6.25, 9.902], [10.18, 3.535, 19.874], [4.81, 6.02, 17.962], [5.188, 10.458, 15.019], [5.422, 10.828, 17.665], [6.922, 7.619, 13.852], [4.656, 4.539, 15.526], [2.46, 0.422, 14.636], [4.522, 4.568, 12.393], [8.496, 3.274, 17.925]]}, "run_times": ["melt and quench of 2 cells with the learned potential PET-MAD, 64 runs (158 atoms): 3,027 to 5,849 s each on 4 vCPUs (AMD EPYC).", "r²SCAN relaxation, 123 runs (158 atoms): 144 to 1,060 s each on 16 vCPUs (AMD EPYC, Intel Xeon).", "HSE06 single point, 4 runs (158 atoms): 428 to 952 s each on 16 vCPUs (AMD EPYC, Intel Xeon)."]}